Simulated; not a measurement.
{"formula": "ZrSe2", "space_group": "P-3m1", "property": "point defect", "of": {"defect": "Ta on Zr's site"}, "method": {"name": "r²SCAN+rVV10 supercell at one k-point, searched from several starting structures in PBEsol, corrected for its size, and set against HSE06's band edges", "program": "VASP 6.6.1, with our DFT code for the band edges and the permittivity, and pydefect 0.10.1 for the correction", "known_error": "Twenty donors' levels were 0.15 eV from measured ones on average, but the seven deeper than 0.1 eV were 0.4 off and the worst 1.4; formation energies were 0.5 eV off for Schottky and Frenkel pairs, nearly all in halides, and a like calculation of neutral oxygen vacancies was 0.8 eV off."}, "notes": ["Charges from +1 to −1 were calculated, in a supercell of 54 atoms whose images lie 11.4 Å apart. There, at one mean-value k-point, away from Γ, VASP relaxed seven defect structures with PBEsol, and then, with r²SCAN+rVV10, the best at each charge that the defect held. A relaxation stops, often at its first step in the second functional, once it is predicted to gain under 4 meV more in the first or 8 meV in the second, and that gain is counted. One that runs out of steps may have up to 50 meV left. The size correction (after Kumagai and Oba) uses a static permittivity of 7 to 58 by axis.", "Where Ta has a partly filled d or f shell, its levels are less sure, since r²SCAN misplaces such a shell."], "caution": "Some of these results are doubtful; see the notes after them.", "values": {"host_band_gap_eV": 0.96, "stable_charges": [1, 0], "transition_levels": [{"charges": "+1/0", "above_valence_band_eV": 0.71, "below_conduction_band_eV": 0.25}], "formation_energy_with_fermi_level_at_valence_band_top_eV": {"+1": -0.22, "0": 0.49, "-1": 1.56}, "formation_energy_with_fermi_level_in_mid_gap_eV": 0.27, "growth_for_these_energies": {"favours_the_defect": "most", "chemical_potentials_from_elements_at_0_K_eV": {"Ta": -0.51, "Zr": -2.4}, "in_equilibrium_with": ["solid TaSe₂ from the Materials Project"]}, "unpaired_electrons": {"+1": 0, "0": 1}, "capture_of_a_carrier": {"charge_before": 0, "captures": "hole", "zero_phonon_line_eV": 0.71, "relaxation_energy_eV": 0.14, "mean_phonon_energy_meV": null, "huang_rhys_factor": null, "classical_barrier_to_nonradiative_capture_eV": null, "emission_peak_if_radiative_eV": 0.57, "emission_width_at_300_K_eV": 0.2}}, "structure": {"cell": {"a": 3.788, "c": 6.183}, "sites": [["Zr", "1a", 0, 0, 0], ["Se", "2d", "1/3", "2/3", 0.2537]], "relaxed_in": "r²SCAN+rVV10", "starting_structure": "a calculated one from the Materials Project"}, "ground_state": {"method": "r²SCAN+rVV10", "program": "our DFT code", "energy_above_hull_meV_per_atom": 0, "magnetic_order": "none"}, "notes_on_the_results": {"notes": ["Aligned by the mean electrostatic potential, HSE06's valence-band top lies 0.19 eV below r²SCAN+rVV10's, and its conduction-band bottom 0.18 eV above r²SCAN+rVV10's, whose gap is 0.60 eV with the supercell's settings. Unless it is said below, a deep level stays put while those edges move, so its depth changes by that edge's shift.", "No negative state was found to be stable in the gap (though the crossing (0/−1) lies only 0.10 eV inside the conduction band).", "At a charge of +1, it has 6 Se at 2.60 Å, where Zr had 6 Se at 2.69 Å. At a charge of 0, with one unpaired electron and 40% of the atoms' spin on one Ta, it has 6 Se at 2.61 Å, where Zr had 6 Se at 2.69 Å.", "At a charge of 0 the defect can capture a hole from the valence-band top, which frees 0.71 eV. The atoms then move, by 0.6 amu^½ Å in mass-weighted distance, and give 0.14 eV to phonons, so the emission peaks at 0.57 eV. Of that relaxation, 0.13 eV is the correction for the cell's size, mostly for the ions' polarisation beyond it. The motion and its forces are only those within the cell. They relax too little within the cell for the phonons' energy to be told from noise, but by a classical estimate the band is 0.20 eV wide at half its height at 300 K. As it came, that energy is 21 meV, for a Huang–Rhys factor of 6.8, which is only for information. The two states' parabolas cross 0.55 eV up, which is the classical barrier to capture without light. Any error in HSE06's gap passes into these energies. With so little relaxation the barrier can't be told from noise either. In our tests in GaN, this method's emission peaks were 0.15 to 0.9 eV too low.", "With the Fermi level less than 0.22 eV above the valence-band top its energy is below zero, so it would form until it had pushed the Fermi level back.", "At a charge of −1, where it isn't stable, the last carriers may be the band's own, which only so small a cell holds near the defect. Only the nearest neighbours are listed, so longer bonds may be left out.", "The remaining notes are on the crystal's structure and ground state.", "At its size, the gap in r²SCAN+rVV10 is typically 20 to 40% too narrow, by our tests, and can be under half the real one."]}, "run_times": {"this_property": ["Our DFT code, r²SCAN single point, 2 runs (3 atoms): 5 s (144 k-points) and 7 s (576 k-points) on 4 vCPUs (Intel Xeon).", "Our DFT code, r²SCAN single point with band energies, 4 runs (3 atoms): from 4 s (320 k-points, bands at 12 k-points) to 9 s (320 k-points, bands at 33 k-points) on 4 vCPUs, summing to 25 s.", "Our DFT code, HSE06 single point with band energies (3 atoms, 240 k-points, bands at 3 k-points): 26 s on 16 vCPUs (AMD EPYC).", "Our DFT code, r²SCAN DFPT Γ-point phonons, permittivity and Born charges with their ground state (3 atoms, 320 k-points, 1,352-point k-mesh for the density and further k-points of its own for the field's response): 45 s on 4 vCPUs (AMD EPYC).", "pydefect, finite-size charge corrections, 14 runs: 2 to 4 s each on 4 vCPUs, summing to 41 s.", "Its runs, timed or not, include those on the perfect crystal, and any on an element, but not those behind its hull of competing phases."]}}